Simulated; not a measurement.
{"step": "NH3* + I* → NH2* + HI*", "face": "Ru(0001)", "about": "Part of a network of reactions for the thermal atomic layer deposition of Ru on itself. The slab was cut from the crystal at rev-vdW-DF2's lattice (a = 2.711, c = 4.276 Å), and is 6.4 Å thick, with its lowest 50% of atoms held. In rev-vdW-DF2's tests of this slab with Cl, CO and an adatom, a finer k-mesh than the energies' moved an energy of adsorption by up to 0.01 eV (0.5%), a wider cell (where the site was the same) by 0.01 eV (0.6%), and more held layers by 0.07 eV (3.3%), where the percentages are of those energies' mean size.", "method": "Plane-wave PAW DFT in our DFT code. rev-vdW-DF2 made the structures and vibrations, from starts that learned potentials proposed, and r²SCAN+rVV10, optB88-vdW and RPBE are single points on those structures. optB88-vdW is close kin to rev-vdW-DF2, so their agreement shows little, and RPBE has no dispersion, so it binds large fragments too weakly. A star marks what is adsorbed. Each fragment is alone in its cell on a clean face, where a film that grows is crowded and rough. Energies are electronic, with no zero-point energy unless they say so. The slab is Ru64, with its lowest 32 atoms held, in a cell of 1.02 nm² by 22.5 Å, with a dipole correction. Its k-mesh is 2×2 shifted for structures and 3×3 shifted for energies, which are extrapolated from a Gaussian smearing of 0.2 eV. Each energy had a search for lower electronic states. rev-vdW-DF2's also tested for a magnet, and the other methods have spin only where it found one. Wavenumbers are with the slab held still, so by the reduced mass the stretch of a bond to one of its atoms is too low, by up to about half where that atom is much the lighter. Reactants and products are each at their lowest found, and apart, from runs that aren't among those timed here. Atoms count as bonded within 1.22 times the sum of their covalent radii plus 0.1 Å, and hollows of different stacking aren't told apart.", "search": "The learned potential PET-MAD began 36 scans and 80 guesses with the bonds half made, and refined the lowest. DFT tried 1 of the lowest paths, and a lower one may exist. Moves between sites and conformers are taken to be faster than the step. One calculator jumped between all these structures, which is the likely cause of any warning on its trajectory's energy.", "known_errors": ["Against 15 barriers of small molecules on Ru, Rh, Ir and NiAl, derived from measurements (three are those of functionals that match molecular beams, one of them RPBE), the mean absolute error was 0.41 eV (46% of the mean size) in rev-vdW-DF2, 0.50 (55%) in r²SCAN+rVV10, 0.35 (39%) in optB88-vdW and 0.16 (18%) in RPBE. On average rev-vdW-DF2 put the 7 from the gas 0.56 eV (77%) too low, the 5 splittings on the surface 0.29 eV (31%) too low and the 3 recombinations 0.28 eV (22%) too high. In rev-vdW-DF2, 29 differences between them of over 0.2 eV (0.87 on average) were 58% off, and 86% had the right sign. So rev-vdW-DF2 missed our pass mark (0.2 eV and 25%, with differences under 50% off and 85% right in sign). RPBE met it. Trends between faces are barely tested. No measured case had a halogen, a precursor or a large ligand, or was on Mo or a silicide.", "A random 162 steps were searched again on PET-MAD alone, about three times as hard and from another seed. In rev-vdW-DF2 its top was over 0.1 eV lower (about 14% of a typical barrier) in 24, and that much higher in 11. Only 10 of the lower ones were converged saddles that lead to the products, and those were at most 0.5 eV lower.", "As a test of the program alone, VASP made r²SCAN+rVV10 single points on the same structures for 1099 steps of smaller fragments without spin. Its barriers differed from our DFT code's by a mean 0.004 eV (0.6% of their mean size), and by at most 0.03."], "outcome": "On the lowest proposed path DFT couldn't converge this step's saddle, so the barrier is only an estimate, which may be too high or too low. The top is no stationary point: DFT relaxed it with its reacting coordinates held where PET-MAD's path was highest, and with springs on any other bond within the adsorbate that was about to part. ", "reaction_energy_eV": {"rev-vdW-DF2": 2.24, "r²SCAN+rVV10": 2.41, "optB88-vdW": 2.2, "RPBE": 2.23, "range": "0.21 eV, 9% of their mean size (0.21 eV without RPBE)", "signs": "agree"}, "in_rev-vdW-DF2": {"apart": {"NH3*": "N to 1 Ru", "I*": "I to 3 Ru", "HI*": "I to 1 Ru", "NH2*": "N to 2 Ru"}, "at_the_top": {"bonds_to_the_slab_Å": {"N1–Ru(s)": [2.12, 2.13], "I5–Ru(s)": [2.72, 2.72, 3.21]}, "own_bonds_Å": {"N1–H3": 1.03, "N1–H4": 1.02, "H2–I5": 1.7}, "bader_charge_e": -0.25, "bader_charges_e": {"N1": -1.06, "H2": -0.09, "H3": 0.35, "H4": 0.36, "I5": 0.2}, "work_function_eV": {"clean": 5.3, "with_it": 4.33}, "d_band_centre_of_the_bonded_atoms_when_clean_eV": -1.46, "largest_move_of_a_slab_atom_Å": 0.08, "wavenumbers_cm-1": "49 58 109 161 288 298 343 461 628 648 686 1486 1687 3306 3399", "structure_Å": "N1 0.00 0.00 1.72; H2 -2.18 0.57 2.98; H3 0.07 0.83 2.32; H4 0.03 -0.83 2.32; I5 -3.57 1.34 2.36; Ru(s) -1.29 0.04 0.04; Ru(s) 1.33 0.04 0.06; Ru(s) -2.69 2.40 0.03; Ru(s) -4.05 0.03 0.03; Ru(s) -5.46 2.42 -0.01"}}, "notes": ["In rev-vdW-DF2, r²SCAN+rVV10, optB88-vdW the top lies below the reactants or the products, so the barrier is only the rise to the higher of those."], "run_times": ["a search for a fragment's poses with the learned potential PET-MAD (68 atoms): 71 s on 16 vCPUs (AMD EPYC).", "a search for a step's saddles with the learned potential PET-MAD (69 atoms): 3,274 s on 16 vCPUs (AMD EPYC).", "rev-vdW-DF2 search for a saddle and its ends in our DFT code, with the learned potential PET-MAD choosing the steps (69 atoms): 2,500 s on 16 vCPUs (AMD EPYC).", "rev-vdW-DF2 relaxation of a slab in our DFT code (64 atoms): 29 s on 16 vCPUs (AMD EPYC).", "rev-vdW-DF2 single point on a slab in our DFT code, with a search for lower electronic states, 3 runs (64 to 69 atoms): 16 to 363 s each on 16 vCPUs (AMD EPYC).", "r²SCAN+rVV10 single point on a slab in our DFT code, with a search for lower electronic states, 2 runs (64 to 69 atoms): 130 to 211 s each on 16 vCPUs (AMD EPYC).", "optB88-vdW single point on a slab in our DFT code, with a search for lower electronic states, 2 runs (64 to 69 atoms): 32 to 75 s each on 16 vCPUs (AMD EPYC).", "RPBE single point on a slab in our DFT code, with a search for lower electronic states, 2 runs (64 to 69 atoms): 24 to 54 s each on 16 vCPUs (AMD EPYC).", "rev-vdW-DF2 force constants of an adsorbate by finite differences in our DFT code (69 atoms): 473 s on 16 vCPUs (AMD EPYC)."]}